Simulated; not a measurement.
{"formula": "LaMoO5", "space_group": "P2_1/c", "property": "electric field gradients and quadrupole couplings", "method": {"name": "r²SCAN", "program": "dft", "known_error": "In our tests on 74 crystals, 83 quadrupole couplings of various elements lay typically 10% from the measured ones, and within 25% four times in five, though small ones can be far off."}, "notes": ["The gradients are for atoms at rest. Vzz is the tensor's principal value of largest size. A coupling is the size of eQVzz/h, for the isotope's tabulated quadrupole moment Q (Stone, IAEA, INDC(NDS)-0833, 2021). A site's number counts its element's sites in the structure's order.", "The remaining notes are on the crystal's structure and ground state.", "The gap in r²SCAN is typically 20 to 30% too narrow, by our tests."], "caution": "Some of these results are doubtful; see the notes after them.", "values": {"sites": {"La": {"Vzz_1e21_V_per_m2": -14.1, "asymmetry": 0.82, "Vzz_axis": "at 44° to its shortest bond (to O)", "isotope": "139La", "quadrupole_coupling_size_MHz": 70.3, "highest_NQR_line_MHz": 14.0}, "Mo": {"Vzz_1e21_V_per_m2": -6.44, "asymmetry": 0.71, "isotope": "95Mo", "quadrupole_coupling_size_MHz": 3.42, "highest_NQR_line_MHz": 0.95}, "O1": {"Vzz_1e21_V_per_m2": 28.9, "asymmetry": 0.18, "isotope": "17O", "quadrupole_coupling_size_MHz": 17.9, "highest_NQR_line_MHz": 5.33}, "O2": {"Vzz_1e21_V_per_m2": 3.17, "asymmetry": 0.44, "isotope": "17O", "quadrupole_coupling_size_MHz": 1.96, "highest_NQR_line_MHz": 0.569}, "O3": {"Vzz_1e21_V_per_m2": -1.56, "asymmetry": 0.85, "isotope": "17O", "quadrupole_coupling_size_MHz": 0.964, "highest_NQR_line_MHz": 0.261}, "O4": {"Vzz_1e21_V_per_m2": 2.07, "asymmetry": 0.6, "isotope": "17O", "quadrupole_coupling_size_MHz": 1.28, "highest_NQR_line_MHz": 0.363}, "O5": {"Vzz_1e21_V_per_m2": 2.97, "asymmetry": 0.44, "isotope": "17O", "quadrupole_coupling_size_MHz": 1.84, "highest_NQR_line_MHz": 0.533}}}, "structure": {"cell": {"a": 5.417, "b": 13.11, "c": 7.163, "beta": 115.57}, "sites": [["La", "4e", 0.1591, 0.0686, 0.2844], ["Mo", "4e", 0.4157, 0.1329, 0.8544], ["O", "4e", 0.0466, 0.5516, 0.9859], ["O", "4e", 0.2142, 0.0564, 0.9497], ["O", "4e", 0.2844, 0.6601, 0.4278], ["O", "4e", 0.2613, 0.2495, 0.2577], ["O", "4e", 0.4842, 0.5749, 0.8299]], "relaxed_in": "r²SCAN", "starting_structure": "a calculated one from the Alexandria database"}, "ground_state": {"method": "r²SCAN", "program": "dft", "energy_above_hull_meV_per_atom": 59, "magnetic_order": "none"}, "notes_on_the_results": {"notes": ["Where the asymmetry is near 1, Vzz's sign and axis say little."]}, "run_times": {"this_property": ["r²SCAN single point with electric field gradients (28 atoms, 96 k-points): 36 s on 16 vCPUs (Intel Xeon)."]}}